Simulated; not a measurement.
{"title": "A matched pair for the selective deposition of HfO₂: HfCp(NMe₂)₃, with SiMe₂(nBu)(NMe₂) as the inhibitor, on Ru(0001) and on HfO₂", "precursor": "HfCp(NMe₂)₃ [(cyclopentadienyl)tris(dimethylamido)hafnium]", "inhibitor": "SiMe₂(nBu)(NMe₂) [butyl(dimethylamino)dimethylsilane]", "co-reactant": "H₂O [water]", "series": ["Selective deposition: HfCp(NMe₂)₃ [(cyclopentadienyl)tris(dimethylamido)hafnium], after each inhibitor, on two surfaces. The first is bare Ru(0001), and the second is amorphous HfO₂ with 6.7 OH per nm²"], "method": "Plane-wave PAW DFT, on periodic slabs. Learned potentials quenched any glass and proposed the poses and paths, and r²SCAN+rVV10 refined the lowest, so it gives the structures, bond lengths and charges. The other functionals' energies are single points on those structures, with hybrids only where the slab has a gap. A lower pose or path may exist, and only a few sorts of first reaction were searched. On a layer those were up to three sorts at what is left of the surface, and one attack on the inhibitor.", "known_errors": "Such calculations failed our test of whether they predict a measured selectivity. A kinetic rule, which we fixed beforehand, turned their energies into a call of growth on one surface, on the other, or with no selectivity. It was right for 22 of 50 published cases (44%), where always saying “no selectivity” is right for 25. Of the 25 selective cases it got 6 and had 3 backwards, and it called 9 of the other 25 selective. Where all the functionals agreed it was right for 19 of 38. On 24 further cases it got 11, as does that same guess. This tests the slabs, the energies and that rule together, and says nothing of any one energy's accuracy. The simpler comparisons of rates that are given here weren't tested themselves, and neither they nor the methods' agreement should be read as a forecast of whether or where a film grows. Each surface is one small, ideal patch, which is taken to stay as it is. A rate is that of the most reactive site that was found, however scarce, so a face with few such sites can seem as reactive as one with many. Steps, grain boundaries, dirt, later reactions, the precursor's decomposition in the gas and the growth of nuclei are left out, so a ratio of first steps' rates isn't a film's selectivity. This method's transition states missed our check against measurements: r²SCAN+rVV10 put 18 of 19, mostly of small molecules on silicon and metals, lower against the gas than experiments do, and was off by 0.38 eV on average (76% of their mean size, or 3.7 decades in a rate at 250 °C), and rev-vdW-DF2 by 0.30 eV (59%). A second check judged r²SCAN+rVV10's mean errors by pass marks that we fixed beforehand. Its measurements are mostly of small molecules, and its desorptions mostly of weakly bound ones, near 200 K. The 55 free-energy barriers to desorption from metals were 22% off, mostly too high, which passes, but is no better than guessing one value for all (rev-vdW-DF2 was 30% off, mostly too low, and misses). Without Au and Ag r²SCAN+rVV10's error is 32%, which would miss. The 31 on bare oxides and graphite were 18% off, which passes (rev-vdW-DF2 was 29% off, and misses). The 20 prefactors of desorption were 1.5 decades off, mostly too high, which only just passes, but is no better than guessing one value for all. The 16 free-energy barriers to a first reaction on metals were 26% off, mostly too low, which misses (rev-vdW-DF2 was 26% off, mostly too low, and misses). The 14 free-energy barriers to a layer's decomposition on metals were 51% off, mostly too high, which misses, and is no better than guessing one value for all (rev-vdW-DF2 was 50% off, and misses). The worst was four times too high, in a perfect layer that left its fragments no free site, and 3 more layers gave no value. The 10 chances that a precursor reacts at a collision were 4.2 decades off, too high in 8, which misses, and is no better than guessing one value for all (rev-vdW-DF2 was 4.0 decades off, too high in 8, and misses). About half of those references are our estimates from the dose that saturates a face, whereas the calculation is for its best site. The 12 chances that H₂ or CH₄ reacts at a collision with a metal were 1.6 decades off, too high in 12, which passes (rev-vdW-DF2 was 1.0 decades off, too high in 10, and passes). The 43 full layers' densities were 27% off, which misses. On metals the outcome was right for 42 of 43 molecules that react on heating, and 18 of 27 that leave whole, which misses. Another 5 of its slowest cases hadn't ended. No rate was checked for a precursor of Mo, Ru or Hf, on a native oxide, or for any precursor on a layer.", "definitions": "Energies are electronic ones, in eV, with no zero-point term. A binding energy, a top and a reaction energy count from the surface and the molecule apart, and are negative where they lie lower. A reaction's top is its highest saddle, or what stands in for one, and its products may lie higher still. Its barrier is that top above the whole molecule's bound state, as it's given. No barrier was searched between that state and the gas or a path's start, so the desorption barrier is taken as the binding's size. A reaction's values are those of the site where its path was followed, and its product may lie lower at another. A table of the fastest reaction's rates takes each method's own fastest at each temperature. But on a layer each reaction's way in from the gas was followed too, and gives the top where it's the harder step. A layer's loss counts from the intact layer, with any co-reactant apart. It's that of one of the better-held molecules, so a weaker one may go sooner, and the last ones later. A method that has no value for it is given r²SCAN+rVV10's in the fates. Those and the uptakes are a freshly dosed layer's, before any co-reactant. A star marks what is bound to the surface, and ·H a molecule or ligand that has taken up a hydrogen.", "rates": {"about": "Rates are by transition-state theory, from each named method's energies on r²SCAN+rVV10's structures, with a value for each temperature. The spread is the range of the methods' logarithms. rev-vdW-DF2 and optB88-vdW are close kin, so their agreement shows little. Gases are ideal, with their translation, rigid rotation, symmetry number and spin. Calculated vibrations are r²SCAN+rVV10's harmonic ones, of the whole molecule and of the surface's light atoms that it engages. A small imaginary one counts as real, and any under 50 cm⁻¹ is raised to that. Estimated vibrations come from a rule of ours, which turns a gas's rigid motions into soft vibrations and is fitted to calculated ones, so their prefactors are only typical ones. On 919 calculated states, most of them outside that fit, it misses the free energy's thermal part by 12% on average (about 13-fold in a rate at 280 °C), and by far more with bulky ligands, so it's shifted to match a like calculated state where there is one. For a bulky precursor that is bonded or reacting on an insulator's layer, that shift instead comes from fits of ours to how tightly its structure is held, made on about 4,000 calculated states. With each face left out in turn, they miss those states' thermal part by 5% on average (about threefold in a rate at 250 °C). They're less sure in the most crowded states, and at a top that is no saddle. On a conductor's layer the same fits are used, and are less sure, since they were made on insulators. They're corrected there by half of their mean miss on the clean face, for that precursor or else for others. Every site is taken to cover 0.2 nm², to match the calculated one, to ignore its neighbours and to trap each molecule that strikes it while it's empty. Desorption follows from that by detailed balance. “At once” marks a constant over kT/h, about 10¹³ s⁻¹, where this theory fails and no spread is given. A reaction's rate is how fast an unreacted site is converted for good, if that were its only reaction. A product can fall back until its by-product leaves, or until a further step uses it up, which is assumed to take a second. Only the time that a site spends unreacted is counted, so a rate can exceed that step's. A layer's group that leaves as a molecule counts as lost only once it's in the gas. An H atom that splits off an arriving molecule on a metal is assumed not to return. The rate includes the wait for a molecule, so it can't exceed the collisions, and methods that all reach that limit may still differ on the barrier. Tunnelling, other conformers and a weakly bound molecule's free gliding are left out, so the spread isn't the whole error. These are single steps on an ideal face, and not rates of growth.", "celsius": [150, 250, 350], "pressures_Pa": {"precursor": 10, "inhibitor": 100, "co-reactant": 100}}, "surfaces": {"Ru(0001)": {"is": "bare Ru(0001)", "work_function_eV": {"r²SCAN+rVV10": 5.15}}, "HfO₂": {"is": "amorphous HfO₂ with 6.7 OH per nm²", "note": "This is one patch of 1.2 nm² of one glass, whose sites differ from each other and from other patches'.", "slab's_band_edges_from_the_vacuum_eV": {"r²SCAN+rVV10": {"highest_filled": -5.69, "lowest_empty": -1.4}, "HSE06-D3(BJ)": {"highest_filled": -6.39, "lowest_empty": -1.07}}}}, "precursor_on_the_clean_surfaces": {"HfO₂": {"cell": "1.19 nm², 105 atoms before the gas, 1×1 k-points and 540 eV", "doubts": ["Some of these results are doubtful; see the notes after them."], "whole_molecule": {"held_by": "1 bond between its Hf and the face's O, 1 bond between its N and the face's Hf and 1 hydrogen bond between its N and the face's H", "shortest_distances_Å": {"its Hf to the face's O": 2.12, "its N to the face's Hf": 2.43, "its N to the face's H": 1.7}, "its_most_stretched_bond": "Hf–N, by 14%", "bader_charge_of_the_bound_molecule_e": 0.07, "binding_energy_eV": {"r²SCAN+rVV10": -1.75, "rev-vdW-DF2": -1.42, "optB88-vdW": -1.76, "HSE06-D3(BJ)": -1.78, "ωB97M-V": -1.88, "spread": "0.46 eV (26%)"}, "vibrations": "calculated"}, "fastest_reaction_by_r²SCAN+rVV10_at_250_C": {"equation": "O–H* + HfCp(NMe₂)₃ → O–Hf(C₅H₅)(NMe₂)₂* + HNMe₂", "doubts": ["Some of these results are doubtful; see the notes after them."], "sort": "exchange of its NMe₂ with the face's O–H", "lengths_at_its_top_Å": {"O–H, parting": 1.12, "H–N, forming": 1.45, "Hf–O, forming": 2.11}, "reaction_energy_with_the_by_product_in_the_gas_eV": {"r²SCAN+rVV10": -1.68, "rev-vdW-DF2": -1.4, "optB88-vdW": -1.63, "HSE06-D3(BJ)": -1.87, "ωB97M-V": -1.83, "spread": "0.47 eV (28%)"}, "the_same_with_the_product_settled_to_a_lower_form_which_the_rates_do_not_use_eV": {"r²SCAN+rVV10": -1.89, "rev-vdW-DF2": -1.62, "optB88-vdW": -1.85, "HSE06-D3(BJ)": -2.09, "ωB97M-V": -2.02, "spread": "0.47 eV (25%)"}, "desorption_barrier_of_the_by_product_eV": {"r²SCAN+rVV10": 0.79, "rev-vdW-DF2": 0.63, "optB88-vdW": 0.79, "HSE06-D3(BJ)": 0.6, "ωB97M-V": 0.87, "spread": "0.27 eV (34%)"}, "vibrations": "calculated", "log10_prefactor_per_second_at_250_C": 12.5, "notes_on_the_results": {"doubts": ["Another proposed path, which might be lower, came to nothing in DFT."]}}, "other_reactions": [{"equation": "HfCp(NMe₂)₃ → Hf(C₅H₅)(NMe₂)₂* + NMe₂*", "doubts": ["Some of these results are doubtful; see the notes after them."], "notes_on_the_results": {"doubts": ["No barrier was found.", "At 250 °C its product mostly falls back.", "Its path starts from a shallow minimum 1.08 eV above the bound molecule in r²SCAN+rVV10, so a molecule that has settled needs at least that much.", "On its path the molecule comes near its periodic image, so the values include that contact.", "Its reaction energy is that of a lower form of the product, to which no way was calculated."]}}, {"equation": "O–H* + HfCp(NMe₂)₃ → O–Hf(NMe₂)₃* + CpH", "doubts": ["Some of these results are doubtful; see the notes after them."], "r²SCAN+rVV10": {"reaction_energy_with_the_by_product_in_the_gas_eV": -0.36, "the_same_with_the_product_settled_to_a_lower_form_which_the_rates_do_not_use_eV": -1.19}, "notes_on_the_results": {"doubts": ["On its path the molecule comes near its periodic image, so the values include that contact."]}}], "notes_on_the_results": {"doubts": ["The face has rearranged under the bound molecule, in that 1 of its Hf–O bonds parted. The binding includes that, and no barrier to it was searched for."]}}}, "inhibitor_on_the_clean_surfaces": {"Ru(0001)": {"cell": "1.01 nm², 64 atoms before the gas, 3×3 k-points and 510 eV", "doubts": ["Some of these results are doubtful; see the notes after them."], "whole_molecule": {"held_by": "1 bond between its N and the face's Ru", "shortest_distances_Å": {"its N to the face's Ru": 2.33}, "its_most_stretched_bond": "Si–N, by 5%", "bader_charge_of_the_bound_molecule_e": -0.02, "binding_energy_eV": {"r²SCAN+rVV10": -1.82, "rev-vdW-DF2": -1.41, "optB88-vdW": -1.52, "spread": "0.41 eV (23%)"}, "vibrations": "calculated", "desorption": {"log10_prefactor_per_second_at_250_C": 20.2, "log10_rate_constant_per_second": {"r²SCAN+rVV10": [-1.5, 5.5], "rev-vdW-DF2": [3.5, 6.7, 8.9], "optB88-vdW": [2.1, 5.6, 7.9]}}}, "fastest_reaction_by_r²SCAN+rVV10_at_250_C": {"equation": "SiMe₂(nBu)(NMe₂) → C₈H₂₀NSi* + H*, by C–H scission", "doubts": ["Some of these results are doubtful; see the notes after them."], "sort": "scission of one of its C–H bonds", "lengths_at_its_top_Å": {"C–H, parting": 1.45}, "bader_charge_of_the_gas's_atoms_at_its_end_e": -0.64, "vibrations": "calculated", "log10_prefactor_per_second_at_250_C": 12.2, "notes_on_the_results": {"doubts": ["On its path the molecule comes near its periodic image, so the values include that contact.", "Its reaction energy is that of a lower form of the product, to which no way was calculated."]}}, "other_reactions": [{"equation": "SiMe₂(nBu)(NMe₂) → SiMe₂(nBu)* + NMe₂*", "doubts": ["Some of these results are doubtful; see the notes after them."], "notes_on_the_results": {"doubts": ["Another proposed path, which might be lower, came to nothing in DFT.", "On its path the molecule comes near its periodic image, so the values include that contact.", "Its reaction energy is that of a lower form of the product, to which no way was calculated."]}}], "notes_on_the_results": {"doubts": ["The bound molecule comes within 2.3 Å of its periodic image, so its energy includes that contact."]}}, "HfO₂": {"cell": "1.19 nm², 105 atoms before the gas, 1×1 k-points and 540 eV", "doubts": ["Some of these results are doubtful; see the notes after them."], "whole_molecule": {"held_by": "1 bond between its N and the face's Hf", "shortest_distances_Å": {"its N to the face's Hf": 2.69}, "its_most_stretched_bond": "Si–N, by 5%", "bader_charge_of_the_bound_molecule_e": 0.02, "binding_energy_eV": {"r²SCAN+rVV10": -1.42, "rev-vdW-DF2": -1.1, "optB88-vdW": -1.5, "HSE06-D3(BJ)": -1.59, "ωB97M-V": -1.61, "spread": "0.51 eV (36%)"}, "vibrations": "calculated", "desorption": {"log10_prefactor_per_second_at_250_C": 20.4, "log10_rate_constant_per_second": {"r²SCAN+rVV10": [5.1, 8.0, 10.0], "rev-vdW-DF2": [8.9, 11.1, 12.6], "optB88-vdW": [4.1, 7.2, 9.3], "HSE06-D3(BJ)": [3.1, 6.4, 8.6], "ωB97M-V": [2.8, 6.2, 8.4], "spread": [6.1, 4.9, 4.2]}}}, "fastest_reaction_by_r²SCAN+rVV10_at_250_C": {"equation": "O–H* + SiMe₂(nBu)(NMe₂) → O–SiMe₂(nBu)* + HNMe₂", "sort": "exchange of its NMe₂ with the face's O–H", "lengths_at_its_top_Å": {"O–H, parting": 1.95, "H–N, forming": 1.03, "Si–O, forming": 2.43}, "desorption_barrier_of_the_by_product_eV": {"r²SCAN+rVV10": 0.85, "rev-vdW-DF2": 0.83, "optB88-vdW": 0.97, "HSE06-D3(BJ)": 0.93, "ωB97M-V": 0.83, "spread": "0.14 eV (16%)"}, "vibrations": "calculated", "log10_prefactor_per_second_at_250_C": 11.9}, "other_reactions": [{"equation": "SiMe₂(nBu)(NMe₂) → SiMe₂(nBu)* + NMe₂*", "notes_on_the_results": {"doubts": ["At 250 °C its product mostly falls back.", "A path with a saddle 0.21 eV lower was passed over, for its poorer product or its other stages."]}}], "notes_on_the_results": {"doubts": ["The bound molecule comes within 2.4 Å of its periodic image, so its energy includes that contact."]}}}, "inhibitor_layers": {"Ru(0001)": {"form": "a layer of SiC₈H₂₀N from SiMe₂(nBu)(NMe₂), held by C–Ru and N–Ru bonds (SiMe₂(nBu)(NMe₂) → SiC₈H₂₀N* + ½ H₂)", "molecules_in_the_cell": 3, "molecules_per_nm2": 1.9, "height_Å": 7.3, "bonds_to_the_face": {"C–Ru": {"mean_Å": 2.29}, "N–Ru": {"for_each_molecule": 1.0, "mean_Å": 2.35}}, "share_of_the_face_hidden_from_above": 0.91, "widest_opening_from_above_Å": 1.8, "widest_opening_with_one_missing_Å": 4.4, "energy_of_adding_the_first_eV": {"r²SCAN+rVV10": -1.97, "rev-vdW-DF2": -1.59, "optB88-vdW": -1.58, "spread": "0.39 eV (20%)"}, "loss_by_heat": {"equation": "C₈H₂₀NSi* → CH₂* + C₇H₁₈NSi*", "doubts": ["Only the scission of one of each molecule's Si–C bonds was searched. Its other bonds may part far sooner.", "Some of these results are doubtful; see the notes after them."], "reaction_energy_eV": {"r²SCAN+rVV10": -0.33, "rev-vdW-DF2": -0.25, "optB88-vdW": -0.1, "spread": "0.23 eV (70%)"}, "vibrations": "calculated and estimated", "log10_rate_of_crossing_its_top_per_molecule_per_second": {"r²SCAN+rVV10": [9.7, 10.2, 10.6], "rev-vdW-DF2": [9.8, 10.3, 10.7], "optB88-vdW": [8.8, 9.6, 10.1], "spread": [1.0, 0.7, 0.6]}, "notes_on_the_results": {"doubts": ["By r²SCAN+rVV10 at 250 °C its product mostly falls back, so its rate of crossing is an upper limit on its decomposing by this path.", "In C₈H₂₀NSi* → CH₂* + C₇H₁₈NSi* nothing was followed to the gas. Its products lie where the path ended, which may be far above their lowest places. So the molecule may decompose nearly as fast as it crosses that top."]}}, "loss_by_H₂O": {"equation": "C₈H₂₀NSi* + H₂O → SiMe₂(nBu)(NMe₂) + OH*", "doubts": ["Some of these results are doubtful; see the notes after them."], "reaction_energy_with_the_by_product_in_the_gas_eV": {"r²SCAN+rVV10": 0.99, "rev-vdW-DF2": 0.85, "optB88-vdW": 0.94, "spread": "0.14 eV (14%)"}, "vibrations": "calculated", "log10_rate_per_molecule_per_second": {"r²SCAN+rVV10": [-2.8, -1.7, -0.9], "rev-vdW-DF2": [-4.3, -3.0, -2.1], "optB88-vdW": [-3.2, -2.1, -1.3], "spread": [1.5, 1.3, 1.2]}, "notes_on_the_results": {"doubts": ["The layer is crowded, in that its weakest molecule gains 0.8 eV less than a lone one in r²SCAN+rVV10. Any one molecule's loss can relieve that, so a fast loss may only thin the layer."]}}}, "HfO₂": {"form": "a layer of SiC₆H₁₅ from SiMe₂(nBu)(NMe₂), held by Si–O bonds, in place of some of the face's H (SiMe₂(nBu)(NMe₂) + H* → SiC₆H₁₅* + C₂H₇N)", "molecules_in_the_cell": 3, "molecules_per_nm2": 2.5, "height_Å": 4.6, "bonds_to_the_face": {"Si–O": {"for_each_molecule": 1.0, "mean_Å": 1.64}}, "share_of_the_face_hidden_from_above": 0.96, "widest_opening_from_above_Å": 1.1, "widest_opening_with_one_missing_Å": 4.2, "face's_protons_left_in_the_cell": {"O–H": 5}, "energy_of_adding_the_first_eV": {"r²SCAN+rVV10": -1.43, "rev-vdW-DF2": -1.23, "optB88-vdW": -1.47, "HSE06-D3(BJ)": -1.57, "ωB97M-V": -1.49, "spread": "0.34 eV (24%)"}, "loss_by_heat": {"equation": "C₆H₁₅OSi* + H* → C₆H₁₆OSi", "doubts": ["Some of these results are doubtful; see the notes after them."], "note": "In r²SCAN+rVV10 its top is crossed far faster than this, and the rate is set by the escape of what leaves.", "reaction_energy_with_the_by_product_adsorbed_eV": {"r²SCAN+rVV10": 0.27, "rev-vdW-DF2": 0.2, "optB88-vdW": 0.18, "HSE06-D3(BJ)": 0.29, "ωB97M-V": 0.25, "spread": "0.11 eV (41%)"}, "reaction_energy_with_the_by_product_in_the_gas_eV": {"r²SCAN+rVV10": 1.75, "rev-vdW-DF2": 1.39, "optB88-vdW": 1.76, "HSE06-D3(BJ)": 1.87, "ωB97M-V": 1.87, "spread": "0.48 eV (27%)"}, "vibrations": "calculated", "log10_rate_per_molecule_per_second": {"r²SCAN+rVV10": [0.9, 4.7, 7.3], "rev-vdW-DF2": [5.1, 8.1, 10.1], "optB88-vdW": [0.8, 4.6, 7.2], "HSE06-D3(BJ)": [-0.5, 3.6, 6.3], "ωB97M-V": [-0.5, 3.6, 6.3], "spread": [5.6, 4.5, 3.8]}, "notes_on_the_results": {"doubts": ["On its path the molecule comes near its periodic image, so the values include that contact.", "The layer is crowded, in that its weakest molecule gains 0.5 eV less than a lone one in r²SCAN+rVV10. Any one molecule's loss can relieve that, so a fast loss may only thin the layer."]}}, "loss_by_H₂O": {"equation": "C₆H₁₅OSi* + H₂O → C₆H₁₆OSi + OH*", "doubts": ["Some of these results are doubtful; see the notes after them."], "note": "In r²SCAN+rVV10 its top is crossed far faster than this, and the rate is set by the escape of what leaves.", "reaction_energy_with_the_by_product_adsorbed_eV": {"r²SCAN+rVV10": -0.49, "rev-vdW-DF2": -0.43, "optB88-vdW": -0.47, "HSE06-D3(BJ)": -0.42, "ωB97M-V": -0.46, "spread": "0.07 eV (14%)"}, "reaction_energy_with_the_by_product_in_the_gas_eV": {"r²SCAN+rVV10": 0.69, "rev-vdW-DF2": 0.56, "optB88-vdW": 0.87, "HSE06-D3(BJ)": 0.86, "ωB97M-V": 0.87, "spread": "0.31 eV (45%)"}, "vibrations": "calculated", "log10_rate_per_molecule_per_second": {"r²SCAN+rVV10": [0.0, 2.6, 3.6], "rev-vdW-DF2": [2.6, 3.8, 4.3], "optB88-vdW": [-1.3, 0.8, 2.1], "HSE06-D3(BJ)": [-0.9, 1.0, 2.2], "ωB97M-V": [-1.8, 0.8, 2.1], "spread": [4.4, 3.0, 2.2]}, "notes_on_the_results": {"doubts": ["On its path the molecule comes near its periodic image, so the values include that contact.", "The layer is crowded, in that its weakest molecule gains 0.5 eV less than a lone one in r²SCAN+rVV10. Any one molecule's loss can relieve that, so a fast loss may only thin the layer."]}}}}, "precursor_on_a_full_layer": {"Ru(0001)": {"note": "These take the layer as given, though r²SCAN+rVV10 doesn't show it to stay at 150 or 250 or 350 °C.", "cell": "1.57 nm², with 190 atoms in the slab and its layer, 2×2 k-points and a cutoff of 510 eV", "whole_molecule": {"held_by": "no bond or hydrogen bond, going by distances", "shortest_distances_Å": {"its C to an inhibitor's H": 2.65}, "height_of_its_Hf_above_the_undisturbed_layer's_highest_heavy_atom_Å": 0.9, "bader_charge_of_the_bound_molecule_e": 0.0, "binding_energy_eV": {"r²SCAN+rVV10": -0.78, "rev-vdW-DF2": -0.68, "optB88-vdW": -1.03, "spread": "0.35 eV (45%)"}, "vibrations": "estimated", "desorption": {"log10_prefactor_per_second_at_250_C": 19.1, "log10_rate_constant_per_second": {"r²SCAN+rVV10": [11.2, 12.7, "at once"], "rev-vdW-DF2": [12.4, "at once", "at once"], "optB88-vdW": [8.2, 10.3, 11.7], "spread": [4.2, null, null]}}}, "fastest_reaction_by_r²SCAN+rVV10_at_250_C": {"equation": "HfCp(NMe₂)₃ → C₁₁H₂₂HfN₃* + H*, by C–H scission", "doubts": ["Some of these results are doubtful; see the notes after them."], "sort": "scission of one of its C–H bonds", "lengths_at_its_top_Å": {"C–H, parting": 1.88}, "reaction_energy_eV": {"r²SCAN+rVV10": -0.05, "rev-vdW-DF2": 0.08, "optB88-vdW": -0.27, "spread": "0.35 eV"}, "vibrations": "estimated", "log10_prefactor_per_second_at_250_C": 11.4, "notes_on_the_results": {"doubts": ["By r²SCAN+rVV10 at 250 °C its H could return within a second, so its rate holds only if that H is carried off.", "Its product has a HfC₁₁H₂₂N₃ with no bond to the face or the layer. Whether that would stay wasn't calculated.", "The search moved inhibitors by up to 3.8 Å across the face, and the energies include that. No barrier to those moves was calculated, so the layer may block more than this shows."]}}, "other_reactions": [{"equation": "HfCp(NMe₂)₃ → Hf(C₅H₅)(NMe₂)₂* + NMe₂*, where the product has changes beyond this equation (1 C–H bond parted)", "doubts": ["Some of these results are doubtful; see the notes after them."], "r²SCAN+rVV10": {"reaction_energy_eV": 0.7}, "notes_on_the_results": {"doubts": ["Its product is a neutral HfC₉H₁₈N₂ with no bond to the face or the layer, which could desorb. That wasn't calculated, so its rate isn't that of anything's staying, and leaves out any escape before that product falls back.", "The search moved inhibitors by up to 2.9 Å across the face, and the energies include that. No barrier to those moves was calculated, so the layer may block more than this shows.", "Other bonds changed too, or an inhibitor was pushed up, and the energies include that."]}}]}, "HfO₂": {"note": "These take the layer as given, though r²SCAN+rVV10 doesn't show it to stay at 150 or 250 or 350 °C.", "cell": "1.19 nm², with 168 atoms in the slab and its layer, 1×1 k-points and a cutoff of 540 eV", "not_searched": ["The clean face's reaction O–H* + HfCp(NMe₂)₃ → O–Hf(NMe₂)₃* + CpH wasn't searched here.", "The clean face's reaction HfCp(NMe₂)₃ → Hf(C₅H₅)(NMe₂)₂* + NMe₂* wasn't searched here."], "whole_molecule": {"held_by": "no bond or hydrogen bond, going by distances", "shortest_distances_Å": {"its H to an inhibitor's H": 2.2}, "height_of_its_Hf_above_the_undisturbed_layer's_highest_heavy_atom_Å": 1.1, "bader_charge_of_the_bound_molecule_e": 0.01, "binding_energy_eV": {"r²SCAN+rVV10": -0.75, "rev-vdW-DF2": -0.7, "optB88-vdW": -1.07, "HSE06-D3(BJ)": -0.82, "ωB97M-V": -0.88, "spread": "0.37 eV (49%)"}, "vibrations": "estimated", "desorption": {"log10_prefactor_per_second_at_250_C": 19.1, "log10_rate_constant_per_second": {"r²SCAN+rVV10": [11.5, 13.0, "at once"], "rev-vdW-DF2": [12.1, "at once", "at once"], "optB88-vdW": [7.7, 9.9, 11.4], "HSE06-D3(BJ)": [10.6, 12.3, "at once"], "ωB97M-V": [9.9, 11.7, 12.9], "spread": [4.4, null, null]}}}}}, "precursor_on_a_layer_with_one_molecule_missing": {"Ru(0001)": {"note": "These take the layer as given, though r²SCAN+rVV10 doesn't show it to stay at 150 or 250 or 350 °C.", "cell": "1.57 nm², with 160 atoms in the slab and its layer, 2×2 k-points and a cutoff of 510 eV", "not_searched": ["No further reaction was searched, since in the learned potential the precursor reacts freely with the face itself."], "whole_molecule": {"held_by": "bonding of its C to the face's Ru", "shortest_distances_Å": {"its C to the face's Ru": 2.12}, "height_of_its_Hf_above_the_undisturbed_layer's_highest_heavy_atom_Å": -2.6, "bader_charge_of_the_bound_molecule_e": -0.39, "binding_energy_eV": {"r²SCAN+rVV10": -1.96, "rev-vdW-DF2": -1.61, "optB88-vdW": -1.74, "spread": "0.35 eV (18%)"}, "vibrations": "estimated", "desorption": {"log10_prefactor_per_second_at_250_C": 21.1, "log10_rate_constant_per_second": {"r²SCAN+rVV10": [1.8, 4.9], "rev-vdW-DF2": [1.4, 5.2, 7.7], "optB88-vdW": [-0.2, 3.9, 6.7]}}}, "fastest_reaction_by_r²SCAN+rVV10_at_250_C": {"equation": "HfCp(NMe₂)₃ → C₁₁H₂₂HfN₃* + H*, by C–H scission", "doubts": ["Some of these results are doubtful; see the notes after them."], "sort": "scission of one of its C–H bonds", "lengths_at_its_top_Å": {"C–H, parting": 1.42}, "reaction_energy_eV": {"r²SCAN+rVV10": -2.29, "rev-vdW-DF2": -1.83, "optB88-vdW": -2.06, "spread": "0.46 eV (20%)"}, "vibrations": "estimated", "log10_prefactor_per_second_at_250_C": 14.1, "notes_on_the_results": {"doubts": ["Its saddle wasn't followed down to the reactants and the products.", "The search moved inhibitors by up to 2.9 Å across the face, and the energies include that. No barrier to those moves was calculated, so the layer may block more than this shows."]}}}, "HfO₂": {"note": "These take the layer as given, though r²SCAN+rVV10 doesn't show it to stay at 150 or 250 or 350 °C.", "cell": "1.19 nm², with 147 atoms in the slab and its layer, 1×1 k-points and a cutoff of 540 eV", "not_searched": ["The clean face's reaction O–H* + HfCp(NMe₂)₃ → O–Hf(NMe₂)₃* + CpH wasn't searched here.", "The clean face's reaction HfCp(NMe₂)₃ → Hf(C₅H₅)(NMe₂)₂* + NMe₂* wasn't searched here."], "whole_molecule": {"held_by": "no bond or hydrogen bond, going by distances", "shortest_distances_Å": {"its C to the face's H": 2.52}, "height_of_its_Hf_above_the_undisturbed_layer's_highest_heavy_atom_Å": 1.1, "bader_charge_of_the_bound_molecule_e": 0.02, "binding_energy_eV": {"r²SCAN+rVV10": -0.96, "rev-vdW-DF2": -0.85, "optB88-vdW": -1.24, "HSE06-D3(BJ)": -1.03, "ωB97M-V": -1.1, "spread": "0.39 eV (41%)"}, "vibrations": "estimated", "desorption": {"log10_prefactor_per_second_at_250_C": 19.1, "log10_rate_constant_per_second": {"r²SCAN+rVV10": [9.0, 11.0, 12.3], "rev-vdW-DF2": [10.3, 12.0, "at once"], "optB88-vdW": [5.7, 8.3, 10.0], "HSE06-D3(BJ)": [8.2, 10.3, 11.7], "ωB97M-V": [7.4, 9.6, 11.1], "spread": [4.6, 3.7, null]}}}, "fastest_reaction_by_r²SCAN+rVV10_at_250_C": {"equation": "O–H* + HfCp(NMe₂)₃ → O–Hf(C₅H₅)(NMe₂)₂* + HNMe₂", "doubts": ["Some of these results are doubtful; see the notes after them."], "sort": "exchange of its NMe₂ with the face's O–H", "lengths_at_its_top_Å": {"O–H, parting": 1.14, "H–N, forming": 1.41, "Hf–O, forming": 2.35}, "reaction_energy_with_the_by_product_in_the_gas_eV": {"r²SCAN+rVV10": -0.9, "rev-vdW-DF2": -0.72, "optB88-vdW": -1.04, "HSE06-D3(BJ)": -1.0, "ωB97M-V": -1.07, "spread": "0.35 eV (39%)"}, "desorption_barrier_of_the_by_product_eV": "The products lie under 0.1 eV higher apart than where the path ended, which may be a strained state.", "vibrations": "calculated and estimated", "log10_prefactor_per_second_at_250_C": 9.4, "notes_on_the_results": {"doubts": ["Other bonds changed too, or an inhibitor was pushed up, and the energies include that."]}}}}, "comparison": {"about": "These are calculated steps on ideal slabs, and no forecast of whether or where a film grows, even where the methods agree. A rule that we built on such steps called 22 of 50 published cases of selective deposition rightly (44%), where always saying “no selectivity” gets 25. What follows comes from the same states as the rates above. The precursor's uptake is how often an empty site gains it for at least a second. Where the bound molecule stays that long, every collision is assumed to count, less any that a calculated saddle before that state turns back. Otherwise it's the collisions times the chance of its likeliest reaction that leaves its central atom there. It has a range where a product can fall back or carry that atom off, or where the whole molecule, if it ignored its neighbours, would fill most sites but leaves within a second, as the further step that uses that state up takes a second or no time. Where r²SCAN+rVV10 has a by-product leave within that second, its calculated exit is the further step, and gives no range. By our own criterion the inhibitor stays where a lone molecule takes the layer's form within 100 s at 100 Pa, and then can't return to the gas within a second. A form that loses an H to a metal, or an acidic one to a bare metallic nitride's N or a metal's adsorbed O (whose hop to the metal is assumed), stays instead unless it's over 0.2 eV uphill in free energy, with that H adsorbed or gone as H₂ at 0.1 Pa, and always where we lack the H's energy. The layer is then taken to be complete, unless heat removes one of its molecules, or takes one over the top of a scission on a metal (other than a β hydrogen's), within a second, which may only thin it, and the precursor then has no rate. Nor has it where a form that wouldn't last crosses such a top, or loses one of two fragments other than H, sooner than it returns to the gas. Otherwise, where no form stays the surface is taken to be clean, though a few molecules may still break there, and where only another form does, whose layer wasn't calculated, the precursor has no rate. A layer is full by our own cut-off on what a further molecule gains, and a missing molecule's site is as it was before the inhibitor came. Further bonds, cross-links and reactions of a molecule's leftover ligands are left out, and only a few sorts of loss were searched. A form that has given off a by-product is assumed not to return, though on a hydroxylated oxide it might, by taking a neighbouring OH's proton.", "the_inhibitor's_fate": {"Ru(0001)": {"note": "These leave out a possible way of decomposing, which wasn't searched.", "r²SCAN+rVV10": ["thins or decomposes", "thins or decomposes", "thins or decomposes"], "rev-vdW-DF2": ["thins or decomposes", "thins or decomposes", "thins or decomposes"], "optB88-vdW": ["thins or decomposes", "thins or decomposes", "thins or decomposes"]}, "HfO₂": {"r²SCAN+rVV10": ["thins or decomposes", "thins or decomposes", "thins or decomposes"], "rev-vdW-DF2": ["reacts too slowly to stay", "reacts too slowly to stay", "reacts too slowly to stay"], "optB88-vdW": ["thins or decomposes", "thins or decomposes", "thins or decomposes"], "HSE06-D3(BJ)": ["reacts too slowly to stay", "thins or decomposes", "thins or decomposes"], "ωB97M-V": ["reacts too slowly to stay", "thins or decomposes", "thins or decomposes"]}}, "log10_of_the_precursor's_uptake_on_Ru(0001)_over_that_on_HfO₂": {"without the inhibitor": {"r²SCAN+rVV10": [0.0, 0.0, 0.0], "rev-vdW-DF2": [0.0, 0.0, 0.3], "optB88-vdW": [0.0, 0.0, 0.0], "spread": [0.0, 0.0, 0.3]}}, "at_250_C": {"the inhibitor": "By r²SCAN+rVV10, on Ru(0001) the inhibitor thins or decomposes, and on HfO₂ it thins or decomposes. On Ru(0001) heat breaks up a better-held molecule of the layer in very roughly 10^-10 s (C₈H₂₀NSi* → CH₂* + C₇H₁₈NSi*, -0.3 eV), though its fragments may rejoin. What that leaves can differ from the calculated gap. On Ru(0001) H₂O removes a better-held molecule of the layer in about 10^2 s (C₈H₂₀NSi* + H₂O → SiMe₂(nBu)(NMe₂) + OH*, +1.0 eV), which may only thin it, as it's crowded. What that leaves can differ from the calculated gap. On HfO₂ heat removes a better-held molecule of the layer in very roughly 10^-5 s (C₆H₁₅OSi* + H* → C₆H₁₆OSi, +1.7 eV), which may only thin it, as it's crowded. What that leaves can differ from the calculated gap. On HfO₂ H₂O removes a better-held molecule of the layer in very roughly 10^-3 s (C₆H₁₅OSi* + H₂O → C₆H₁₆OSi + OH*, +0.7 eV), which may only thin it, as it's crowded. What that leaves can differ from the calculated gap. By rev-vdW-DF2, on HfO₂ it reacts too slowly to stay.", "without the inhibitor": "By r²SCAN+rVV10, on Ru(0001) the precursor binds by 3.5 eV and stays, and is assumed to be taken up at every collision, which is an upper limit, as any barrier on its way in is left out. On HfO₂ the precursor is taken up by reacting (O–H* + HfCp(NMe₂)₃ → O–Hf(C₅H₅)(NMe₂)₂* + HNMe₂), at about 10^4 s⁻¹. Its calculated uptake is within tenfold on the two by all 3 methods. It's over 1 s⁻¹ on both by all 3 methods."}}}